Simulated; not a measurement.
{"series": "Ions by the loss of allyl from M(allyl)Me, in the gas", "what_changes": "the central atom, M", "about": "These values are gathered from the members' own records, and the series may have further members that aren't given here. A pair of members is compared in the methods that have both. The methods disagree on it if two put it in opposite orders, each by more than any stated margin, and it's otherwise too close to tell if one is within that margin. Signs are counted likewise. A percentage is null where the mean size is within the margin. Agreement between methods doesn't show that they're right.", "quantities": [{"quantity": "the threshold at 0 K of dissociative attachment, with the electron on what is lost, in eV", "methods_and_checks": ["A threshold is the least energy that an electron has to bring for the parts at rest, with no barrier or resonance calculated, and a negative one means that the step gives out energy. Single points in PySCF, in a triple-zeta basis with diffuse functions (quadruple zeta for CCSD(T)), on ωB97X-D3(BJ) structures, with a shared spin–orbit shift and, unless the value is vertical, zero-point energy. A member may never have been made. Each ion has the lowest form that any start reached. Other isomers weren't searched for, and may lie lower. Thresholds of attachment aren't checked against measurements."], "members": [{"member": "e⁻ + Zn(allyl)Me → ZnMe + allyl⁻", "ωB97M-V": 1.97, "PBE0-D3(BJ)": 1.91, "r²SCAN-D4": 1.86, "B2GP-PLYP-D3(BJ)": 1.97, "CCSD(T)": 2.13}, {"member": "e⁻ + Ga(allyl)Me → GaMe + allyl⁻", "ωB97M-V": 0.24, "PBE0-D3(BJ)": 0.42, "r²SCAN-D4": 0.46, "B2GP-PLYP-D3(BJ)": 0.37, "CCSD(T)": 0.31}, {"member": "e⁻ + In(allyl)Me → InMe + allyl⁻", "ωB97M-V": 0.03, "PBE0-D3(BJ)": 0.14, "r²SCAN-D4": 0.17, "B2GP-PLYP-D3(BJ)": 0.05, "CCSD(T)": 0.03}], "agreement": {"margin": 0.05, "all methods": {"on_each_member's_sign": {"agree": 2, "disagree": 0, "too_close_to_tell": 1}, "on_each_pair's_order": {"agree": 3, "disagree": 0}}, "PBE0-D3(BJ) against ωB97M-V": {"on_each_member's_sign": {"agree": 2, "disagree": 0, "too_close_to_tell": 1}, "on_each_pair's_order": {"agree": 3, "disagree": 0}, "mean_difference": 0.0767, "mean_absolute_difference_as_percent_of_the_mean_size": 15.6, "mean_absolute_difference_in_changes_between_members_as_percent_of_their_mean_size": 12.4}, "r²SCAN-D4 against ωB97M-V": {"on_each_member's_sign": {"agree": 2, "disagree": 0, "too_close_to_tell": 1}, "on_each_pair's_order": {"agree": 3, "disagree": 0}, "mean_difference": 0.0833, "mean_absolute_difference_as_percent_of_the_mean_size": 21.0, "mean_absolute_difference_in_changes_between_members_as_percent_of_their_mean_size": 17.0}, "B2GP-PLYP-D3(BJ) against ωB97M-V": {"on_each_member's_sign": {"agree": 2, "disagree": 0, "too_close_to_tell": 1}, "on_each_pair's_order": {"agree": 3, "disagree": 0}, "mean_difference": 0.05, "mean_absolute_difference_as_percent_of_the_mean_size": 6.7, "mean_absolute_difference_in_changes_between_members_as_percent_of_their_mean_size": 6.7}, "CCSD(T) against ωB97M-V": {"on_each_member's_sign": {"agree": 2, "disagree": 0, "too_close_to_tell": 1}, "on_each_pair's_order": {"agree": 3, "disagree": 0}, "mean_difference": 0.0767, "mean_absolute_difference_as_percent_of_the_mean_size": 10.3, "mean_absolute_difference_in_changes_between_members_as_percent_of_their_mean_size": 8.2}}}, {"quantity": "the threshold at 0 K of dissociative ionisation, in eV", "methods_and_checks": ["A threshold is the least energy that an electron has to bring for the parts at rest, with no barrier or resonance calculated, and a negative one means that the step gives out energy. Single points in PySCF, in a triple-zeta basis with diffuse functions (quadruple zeta for CCSD(T)), on ωB97X-D3(BJ) structures, with a shared spin–orbit shift and, unless the value is vertical, zero-point energy. A member may never have been made. Each ion has the lowest form that any start reached. Other isomers weren't searched for, and may lie lower. The check that follows covers only the members that are marked as within it. On 16 measured thresholds of dissociative ionisation (of halomethanes, three hydrides and three carbonyls), ωB97M-V is off by a mean of 0.25 eV (2.1%), which passes the limit of 3% that was set beforehand, as do its trends."], "members": [{"member": "e⁻ + Zn(allyl)Me → ZnMe⁺ + allyl + 2 e⁻", "ωB97M-V": 9.7, "PBE0-D3(BJ)": 9.62, "r²SCAN-D4": 9.64, "B2GP-PLYP-D3(BJ)": 9.67, "CCSD(T)": 9.84}, {"member": "e⁻ + Ga(allyl)Me → GaMe⁺ + allyl + 2 e⁻", "ωB97M-V": 8.55, "PBE0-D3(BJ)": 8.54, "r²SCAN-D4": 8.52, "B2GP-PLYP-D3(BJ)": 8.6, "CCSD(T)": 8.67}, {"member": "e⁻ + In(allyl)Me → InMe⁺ + allyl + 2 e⁻", "ωB97M-V": 7.92, "PBE0-D3(BJ)": 7.83, "r²SCAN-D4": 7.77, "B2GP-PLYP-D3(BJ)": 7.84, "CCSD(T)": 7.93}], "agreement": {"margin": 0.05, "all methods": {"on_each_member's_sign": {"agree": 3, "disagree": 0}, "on_each_pair's_order": {"agree": 3, "disagree": 0}}, "PBE0-D3(BJ) against ωB97M-V": {"on_each_member's_sign": {"agree": 3, "disagree": 0}, "on_each_pair's_order": {"agree": 3, "disagree": 0}, "mean_difference": -0.06, "mean_absolute_difference_as_percent_of_the_mean_size": 0.7, "mean_absolute_difference_in_changes_between_members_as_percent_of_their_mean_size": 4.5}, "r²SCAN-D4 against ωB97M-V": {"on_each_member's_sign": {"agree": 3, "disagree": 0}, "on_each_pair's_order": {"agree": 3, "disagree": 0}, "mean_difference": -0.08, "mean_absolute_difference_as_percent_of_the_mean_size": 0.9, "mean_absolute_difference_in_changes_between_members_as_percent_of_their_mean_size": 6.7}, "B2GP-PLYP-D3(BJ) against ωB97M-V": {"on_each_member's_sign": {"agree": 3, "disagree": 0}, "on_each_pair's_order": {"agree": 3, "disagree": 0}, "mean_difference": -0.02, "mean_absolute_difference_as_percent_of_the_mean_size": 0.6, "mean_absolute_difference_in_changes_between_members_as_percent_of_their_mean_size": 7.3}, "CCSD(T) against ωB97M-V": {"on_each_member's_sign": {"agree": 3, "disagree": 0}, "on_each_pair's_order": {"agree": 3, "disagree": 0}, "mean_difference": 0.09, "mean_absolute_difference_as_percent_of_the_mean_size": 1.0, "mean_absolute_difference_in_changes_between_members_as_percent_of_their_mean_size": 7.3}}}, {"quantity": "the threshold at 0 K of dissociative attachment, with the electron on what remains, in eV", "methods_and_checks": ["A threshold is the least energy that an electron has to bring for the parts at rest, with no barrier or resonance calculated, and a negative one means that the step gives out energy. Single points in PySCF, in a triple-zeta basis with diffuse functions (quadruple zeta for CCSD(T)), on ωB97X-D3(BJ) structures, with a shared spin–orbit shift and, unless the value is vertical, zero-point energy. A member may never have been made. Each ion has the lowest form that any start reached. Other isomers weren't searched for, and may lie lower. Thresholds of attachment aren't checked against measurements."], "members": [{"member": "e⁻ + Zn(allyl)Me → ZnMe⁻ + allyl", "ωB97M-V": 1.64, "PBE0-D3(BJ)": 1.56, "r²SCAN-D4": 1.47, "B2GP-PLYP-D3(BJ)": 1.67, "CCSD(T)": 1.75}, {"member": "e⁻ + In(allyl)Me → InMe⁻ + allyl", "ωB97M-V": 0.42, "PBE0-D3(BJ)": 0.32, "r²SCAN-D4": 0.21, "B2GP-PLYP-D3(BJ)": 0.41, "CCSD(T)": 0.35}], "agreement": {"margin": 0.05, "all methods": {"on_each_member's_sign": {"agree": 2, "disagree": 0}, "on_each_pair's_order": {"agree": 1, "disagree": 0}}, "PBE0-D3(BJ) against ωB97M-V": {"on_each_member's_sign": {"agree": 2, "disagree": 0}, "on_each_pair's_order": {"agree": 1, "disagree": 0}, "mean_difference": -0.09, "mean_absolute_difference_as_percent_of_the_mean_size": 8.7, "mean_absolute_difference_in_changes_between_members_as_percent_of_their_mean_size": 1.6}, "r²SCAN-D4 against ωB97M-V": {"on_each_member's_sign": {"agree": 2, "disagree": 0}, "on_each_pair's_order": {"agree": 1, "disagree": 0}, "mean_difference": -0.19, "mean_absolute_difference_as_percent_of_the_mean_size": 18.4, "mean_absolute_difference_in_changes_between_members_as_percent_of_their_mean_size": 3.3}, "B2GP-PLYP-D3(BJ) against ωB97M-V": {"on_each_member's_sign": {"agree": 2, "disagree": 0}, "on_each_pair's_order": {"agree": 1, "disagree": 0}, "mean_difference": 0.01, "mean_absolute_difference_as_percent_of_the_mean_size": 1.9, "mean_absolute_difference_in_changes_between_members_as_percent_of_their_mean_size": 3.3}, "CCSD(T) against ωB97M-V": {"on_each_member's_sign": {"agree": 2, "disagree": 0}, "on_each_pair's_order": {"agree": 1, "disagree": 0}, "mean_difference": 0.02, "mean_absolute_difference_as_percent_of_the_mean_size": 8.7, "mean_absolute_difference_in_changes_between_members_as_percent_of_their_mean_size": 14.8}}}]}